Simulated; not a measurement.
{"formula": "Sr2MgAsP", "space_group": "Cmc2_1", "property": "Bader charges", "method": {"name": "r²SCAN+rVV10, with Bader's analysis of the density", "program": "our DFT code", "known_error": "In our tests on over 100 crystals, our DFT code's and VASP's mean charges of an element differed by 0.01 e in the median, and by about 0.3 e at most, in perchlorates, where our DFT code's match a calculation with all the electrons."}, "notes": ["Sites are numbered by element in the order of the structure's list, and are given only where an element's atoms differ by 0.05 e or more.", "A Bader charge is not an oxidation state: in a salt it's usually smaller, and in an alloy it also counts how the atoms share the space.", "Our own script averages the atoms' charges, and gives any maximum of the density on a bond between two like atoms of a non-metal or metalloid to those atoms.", "The remaining notes are on the crystal's structure and ground state.", "The gap in r²SCAN+rVV10 is typically 20 to 30% too narrow, by our tests."], "structure": {"cell": {"a": 4.363, "b": 16.485, "c": 7.674}, "sites": [["Sr", "4a", 0, 0.0396, 0], ["Sr", "4a", 0, 0.2067, 0.3433], ["Mg", "4a", 0, 0.4039, 0.1506], ["As", "4a", 0, 0.4388, 0.7984], ["P", "4a", 0, 0.1701, 0.7307]], "relaxed_in": "r²SCAN+rVV10", "starting_structure": "a calculated one from the Open Quantum Materials Database"}, "values": {"mean_charges_e": {"Sr": 1.41, "Mg": 1.56, "As": -2.15, "P": -2.23}, "charges_of_unlike_sites_e": {"Sr1": 1.38, "Sr2": 1.44}, "mean_basin_volumes_Å3": {"Sr": 20.8, "Mg": 7.1, "As": 43.4, "P": 46.0}}, "ground_state": {"method": "r²SCAN+rVV10", "program": "our DFT code", "energy_above_hull_meV_per_atom": 0, "magnetic_order": "none"}, "run_times": {"this_property": ["Our DFT code, r²SCAN+rVV10 single point with Bader charges (10 atoms, 160 k-points): 33 s on 4 vCPUs (AMD EPYC)."]}}